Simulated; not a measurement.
{"material": "amorphous SiO₂/largely crystalline HfO₂ with an oxide layer of 50% Sr and 50% Zr, at 10.9×10¹⁴ cations/cm²", "family": "thinner and thicker dipole layers between amorphous silica and largely crystalline hafnia", "design": {"dopant": "Zr", "codopant": "Sr", "share": 50, "cations": 12}, "added_cations_1e14_per_cm2": {"Sr": 5.44, "Zr": 5.44}, "method": "Learned potentials made this structure. NEP89 quenched the two films, and PET-MAD relaxed them, and then, with every mass set to 25 u, melted the middle of the stack at 5000 K, held it at 3200 K for 4.5 ps, cooled it to 1400 K in 9 ps and then to 100 K, and relaxed it. r²SCAN at 500 eV (PAW, Γ point, dipole correction) then relaxed it for up to 12 steps, towards 0.12 eV/Å. Atoms tagged 0 stayed where the potentials put them, and those tagged 2 moved as one body. The undoped stacks' and crystalline oxides' values were calculated beforehand in the DFT code, with the same PAW files. A threshold shift is the vacuum step of a blank, which is the same stack with a layer of HfO₂, less this stack's. The blank's layer has as many cations as this one. What HSE06 adds to the blank is taken from a blank with eight. No cell was tested for whether bonds still join the silica to the hafnia.", "check_against_measurements": "At this dose the method failed its check. With La, Al and Y, mean shifts from the blank were 0.37 V off, where predicting no shift gives 0.29, though the three came out in the measured order. From the stack with no layer, which wasn't the check's zero, they were 0.20 V off. The measured values were interpolated or scaled from other doses, and the other elements and quantities are unchecked at this one. Measured with Sr alone, in other stacks: the most negative of five caps of unknown dose (Kirsch et al., Applied Physics Letters, 2008), whose shifts were 0.25 to 0.6 V in size (Sivasubramani et al., VLSI Symposium 2007). No measured shift was compared for Zr.", "limits": "There is no silicon channel, gate metal or fixed charge, and the layer was put at the interface by hand. The potentials have no explicit long-range electrostatics. PET-MAD's energies favour large dipoles more than r²SCAN's do, so it probably exaggerates differences between layers. The slab's free faces can set its gap. The melt's height is fixed by an assumed volume for each oxide, which the added thickness mostly repeats.", "note": "This is one small glass. Its step scatters from glass to glass by 0.6 to 1.2 V, depending on the layer, so only the mean of many is a prediction. A state's shares are as the DFT code divides it among the atoms, and another division would give other shares.", "zero_of_the_shifts": "The blank only adds HfO₂ to HfO₂, which should shift nothing, yet its vacuum step lies 0.41 ± 0.05 V from that of the stack with no layer, for an unknown cause. So the zero of these shifts is unsure by about that much, and those from the blank were mostly more negative than the measured ones.", "threshold_shift_of_all_cells_V": {"mean": -0.906, "standard_error": 0.074, "cells": 127, "mean_from_the_stack_with_no_layer": -0.501}, "r2SCAN": {"vacuum_step_hafnia_less_silica_eV": -0.896, "slab_gap_eV": 4.3, "highest_filled_state_shares": {"O": 0.95, "Si": 0.0, "Hf": 0.04, "Zr": 0.0, "Sr": 0.0}, "lowest_empty_state_shares": {"O": 0.63, "Si": 0.07, "Hf": 0.01, "Zr": 0.07, "Sr": 0.21}, "threshold_shift_V": -0.189, "largest_force_left_eV_per_angstrom": 0.1, "dopants": {"Sr": {"effective_coordination_number": 5.18, "oxygen_bond_angstrom": 2.535, "share_of_its_oxygens_on_Si": 0.44, "share_of_its_oxygens_on_Hf": 0.32}, "Zr": {"effective_coordination_number": 4.57, "oxygen_bond_angstrom": 2.018, "share_of_its_oxygens_on_Si": 0.29, "share_of_its_oxygens_on_Hf": 0.42}}, "Si_O_Si_bridges": 42, "oxygens_on_one_Si": 12, "O_O_bonds": 0}, "structure_from_the_learned_potentials": {"cell_angstrom": [10.5, 10.5, 31.0], "elements": "O O O Si O O Si O O Si Si Si O O Si Si O Si O Si O Si Si Si O O Si O Si O O O Si Si O O Si O O Si O O Si O O O O O O O O O O Si O Si Si O O Si O O O O O O O O Si O O O O O O O Hf Hf Hf Hf Hf Hf O Hf O Hf O O O O Hf O Hf O O O Hf O O Hf O O O O O O Hf Hf O O O O Hf Hf O O O O O O O O O O Hf O O O O O Hf Hf Hf Hf O Hf O Hf O O O O O Hf O Zr O Sr O O Zr Zr Zr Sr Sr O O Sr O O Sr O O O Zr O O O Zr Sr O O O O", "tags": "100100001000001110111101111100100010100001000010111100110001100001110101211222212111111212221122221122111111212121212111212221212211222212121221111111111111111111111111111111", "positions_angstrom": [[0.502, 0.21, 12.949], [1.394, 6.51, 7.697], [8.62, 4.161, 5.44], [0.68, 6.752, 11.319], [8.257, 10.079, 8.979], [5.277, 7.773, 5.911], [3.845, 8.242, 6.479], [9.301, 0.424, 6.878], [5.118, 8.345, 10.363], [4.896, 7.31, 9.19], [1.675, 0.043, 9.065], [8.517, 4.153, 8.567], [9.757, 8.275, 7.611], [2.667, 0.768, 8.028], [8.404, 10.152, 10.596], [7.264, 2.523, 11.2], [8.111, 1.161, 11.223], [6.628, 7.547, 6.765], [4.284, 5.936, 9.895], [4.398, 2.593, 11.856], [4.2, 2.079, 10.322], [4.667, 8.234, 18.522], [4.367, 3.67, 6.482], [0.99, 0.027, 14.543], [9.958, 9.816, 10.776], [8.369, 4.69, 14.707], [8.47, 5.306, 11.435], [0.935, 8.188, 12.088], [2.022, 5.938, 6.314], [6.277, 7.185, 8.332], [7.597, 9.164, 11.543], [3.202, 4.806, 6.348], [3.911, 0.792, 7.017], [8.727, 9.536, 7.529], [6.575, 2.724, 9.744], [3.847, 7.892, 8.083], [0.784, 9.783, 11.655], [3.892, 2.138, 6.059], [4.679, 3.568, 8.072], [0.535, 7.675, 8.417], [0.061, 2.708, 6.608], [6.009, 2.573, 12.256], [7.195, 4.681, 6.11], [7.486, 8.92, 6.697], [1.434, 8.998, 8.661], [0.747, 5.16, 5.597], [2.861, 0.636, 18.109], [3.81, 9.864, 6.237], [0.126, 7.053, 9.845], [8.262, 3.671, 11.871], [6.012, 8.27, 17.661], [3.75, 1.671, 13.013], [7.202, 4.192, 7.648], [10.064, 4.243, 6.259], [7.29, 6.224, 11.93], [3.681, 5.714, 11.405], [5.148, 2.332, 9.0], [7.341, 6.294, 6.049], [0.371, 0.977, 8.864], [4.027, 0.303, 13.894], [1.95, 10.423, 10.689], [2.702, 7.331, 5.725], [9.688, 4.899, 7.71], [8.979, 2.593, 8.684], [5.714, 4.137, 5.632], [9.94, 5.88, 12.003], [3.942, 4.152, 11.93], [8.444, 5.079, 9.851], [9.943, 1.676, 7.732], [0.675, 1.438, 15.256], [5.21, 1.019, 8.013], [4.81, 9.676, 13.063], [9.974, 0.868, 25.56], [1.242, 1.734, 19.957], [6.526, 1.939, 21.618], [1.225, 3.261, 23.545], [2.978, 4.678, 24.026], [1.225, 2.015, 25.132], [8.231, 7.26, 25.136], [10.048, 5.991, 19.447], [6.477, 4.679, 24.025], [8.329, 3.139, 21.44], [8.339, 9.785, 16.594], [8.208, 8.246, 21.349], [9.913, 9.608, 21.861], [2.893, 0.516, 20.24], [4.668, 6.887, 19.491], [8.236, 8.509, 23.553], [8.241, 1.668, 19.738], [1.227, 5.788, 23.745], [9.978, 9.924, 24.038], [1.228, 8.51, 23.552], [1.151, 3.133, 21.484], [9.99, 4.336, 22.004], [9.981, 8.556, 25.515], [2.976, 8.558, 25.508], [8.226, 2.013, 25.13], [2.975, 3.311, 25.501], [4.75, 4.369, 19.893], [6.564, 5.53, 20.1], [9.976, 3.309, 25.506], [4.726, 0.54, 23.742], [6.444, 9.667, 21.816], [6.414, 7.098, 21.541], [2.833, 5.098, 18.092], [3.039, 7.104, 21.603], [4.7, 8.209, 21.51], [2.858, 5.575, 20.074], [4.728, 5.792, 23.737], [9.911, 7.121, 21.309], [6.474, 3.31, 25.496], [2.954, 4.418, 21.832], [2.974, 9.926, 24.035], [6.514, 0.513, 20.215], [2.981, 6.116, 25.554], [6.485, 4.417, 21.856], [8.228, 0.536, 23.746], [9.941, 1.862, 21.674], [1.229, 9.67, 20.01], [1.088, 4.442, 19.932], [2.976, 0.87, 25.557], [8.36, 4.556, 20.02], [1.224, 0.538, 23.748], [4.724, 3.266, 23.542], [6.476, 9.927, 24.034], [2.982, 1.925, 21.706], [6.478, 6.116, 25.553], [8.381, 2.604, 16.399], [8.232, 3.261, 23.544], [8.229, 5.789, 23.742], [10.034, 0.463, 20.231], [4.72, 3.013, 21.431], [4.725, 2.016, 25.126], [4.729, 7.262, 25.132], [9.977, 6.114, 25.558], [9.978, 4.676, 24.03], [4.701, 9.401, 19.734], [1.228, 7.261, 25.137], [0.321, 9.212, 15.156], [6.479, 8.558, 25.506], [3.067, 9.666, 21.857], [4.727, 8.514, 23.55], [6.474, 0.869, 25.555], [1.202, 8.197, 21.395], [9.957, 4.812, 17.709], [8.361, 1.021, 17.537], [4.704, 1.52, 19.899], [6.072, 5.141, 13.778], [10.199, 0.69, 18.187], [4.792, 0.472, 15.334], [4.632, 4.761, 17.393], [4.578, 1.05, 17.26], [8.266, 4.762, 16.693], [9.341, 2.567, 14.12], [1.24, 2.908, 17.735], [7.945, 7.002, 19.584], [6.379, 0.695, 18.103], [8.951, 7.688, 14.316], [4.435, 6.628, 12.49], [8.169, 6.784, 16.395], [4.656, 8.065, 15.364], [2.602, 10.188, 14.384], [3.457, 8.381, 17.518], [2.052, 5.908, 11.379], [5.96, 8.19, 12.216], [8.208, 9.628, 19.772], [9.982, 7.621, 18.243], [4.276, 2.895, 16.842], [8.104, 8.177, 17.767], [1.171, 9.147, 17.508], [6.575, 7.677, 14.031], [4.802, 5.682, 15.73], [1.407, 6.958, 19.754], [6.606, 4.945, 18.001]]}, "structure_after_r2SCAN": {"cell_angstrom": [10.5, 10.5, 31.0], "elements": "O O O Si O O Si O O Si Si Si O O Si Si O Si O Si O Si Si Si O O Si O Si O O O Si Si O O Si O O Si O O Si O O O O O O O O O O Si O Si Si O O Si O O O O O O O O Si O O O O O O O Hf Hf Hf Hf Hf Hf O Hf O Hf O O O O Hf O Hf O O O Hf O O Hf O O O O O O Hf Hf O O O O Hf Hf O O O O O O O O O O Hf O O O O O Hf Hf Hf Hf O Hf O Hf O O O O O Hf O Zr O Sr O O Zr Zr Zr Sr Sr O O Sr O O Sr O O O Zr O O O Zr Sr O O O O", "tags": "100100001000001110111101111100100010100001000010111100110001100001110101211222212111111212221122221122111111212121212111212221212211222212121221111111111111111111111111111111", "positions_angstrom": [[0.465, 0.174, 12.93], [1.394, 6.51, 7.697], [8.62, 4.161, 5.44], [0.683, 6.727, 11.308], [8.257, 10.079, 8.979], [5.277, 7.773, 5.911], [3.845, 8.242, 6.479], [9.301, 0.424, 6.878], [5.103, 8.349, 10.36], [4.896, 7.31, 9.19], [1.675, 0.043, 9.065], [8.517, 4.153, 8.567], [9.757, 8.275, 7.611], [2.667, 0.768, 8.028], [8.404, 10.123, 10.597], [7.268, 2.494, 11.19], [8.125, 1.14, 11.212], [6.628, 7.547, 6.765], [4.285, 5.931, 9.882], [4.397, 2.57, 11.85], [4.194, 2.069, 10.312], [4.525, 8.122, 18.495], [4.367, 3.67, 6.482], [0.941, -0.041, 14.52], [9.952, 9.757, 10.761], [8.289, 4.59, 14.701], [8.464, 5.284, 11.439], [0.982, 8.162, 12.054], [2.022, 5.938, 6.314], [6.277, 7.185, 8.332], [7.576, 9.156, 11.548], [3.202, 4.806, 6.348], [3.911, 0.792, 7.017], [8.727, 9.536, 7.529], [6.577, 2.711, 9.736], [3.847, 7.892, 8.083], [0.78, 9.752, 11.64], [3.892, 2.138, 6.059], [4.679, 3.568, 8.072], [0.535, 7.675, 8.417], [0.061, 2.708, 6.608], [6.009, 2.529, 12.241], [7.195, 4.681, 6.11], [7.486, 8.92, 6.697], [1.434, 8.998, 8.661], [0.747, 5.16, 5.597], [2.692, 0.552, 18.087], [3.81, 9.864, 6.237], [0.13, 7.03, 9.834], [8.262, 3.646, 11.848], [5.882, 8.146, 17.651], [3.727, 1.668, 13.011], [7.202, 4.192, 7.648], [10.064, 4.243, 6.259], [7.281, 6.194, 11.937], [3.674, 5.695, 11.387], [5.148, 2.332, 9.0], [7.341, 6.294, 6.049], [0.371, 0.977, 8.864], [3.986, 0.292, 13.898], [1.94, 10.426, 10.688], [2.702, 7.331, 5.725], [9.688, 4.899, 7.71], [8.979, 2.593, 8.684], [5.714, 4.137, 5.632], [9.934, 5.866, 11.99], [3.961, 4.136, 11.919], [8.431, 5.077, 9.85], [9.943, 1.676, 7.732], [0.61, 1.349, 15.266], [5.21, 1.019, 8.013], [4.794, 9.682, 13.065], [9.82, 0.723, 25.539], [1.085, 1.602, 19.956], [6.365, 1.8, 21.597], [1.071, 3.116, 23.523], [2.824, 4.533, 24.004], [1.071, 1.871, 25.111], [8.077, 7.115, 25.114], [9.912, 5.851, 19.451], [6.323, 4.534, 24.004], [8.172, 2.993, 21.419], [8.243, 9.631, 16.577], [8.054, 8.108, 21.335], [9.757, 9.475, 21.839], [2.736, 0.391, 20.228], [4.509, 6.756, 19.428], [8.082, 8.365, 23.531], [8.095, 1.522, 19.732], [1.073, 5.644, 23.724], [9.824, 9.78, 24.017], [1.075, 8.365, 23.531], [0.997, 3.006, 21.467], [9.835, 4.208, 21.97], [9.827, 8.412, 25.493], [2.822, 8.414, 25.487], [8.072, 1.868, 25.109], [2.821, 3.166, 25.479], [4.596, 4.253, 19.87], [6.42, 5.388, 20.078], [9.822, 3.164, 25.484], [4.572, 0.395, 23.72], [6.297, 9.532, 21.792], [6.254, 6.96, 21.509], [2.673, 4.99, 18.065], [2.904, 6.967, 21.584], [4.552, 8.078, 21.494], [2.703, 5.445, 20.058], [4.574, 5.648, 23.716], [9.766, 6.999, 21.296], [6.32, 3.165, 25.475], [2.8, 4.279, 21.809], [2.821, 9.782, 24.013], [6.367, 0.379, 20.196], [2.827, 5.971, 25.532], [6.331, 4.278, 21.829], [8.075, 0.392, 23.725], [9.789, 1.727, 21.67], [1.08, 9.539, 19.991], [0.942, 4.31, 19.908], [2.822, 0.725, 25.535], [8.204, 4.406, 19.993], [1.07, 0.393, 23.726], [4.57, 3.121, 23.52], [6.322, 9.782, 24.012], [2.842, 1.786, 21.689], [6.324, 5.971, 25.531], [8.269, 2.467, 16.369], [8.078, 3.116, 23.523], [8.075, 5.644, 23.72], [9.884, 0.337, 20.227], [4.569, 2.882, 21.404], [4.571, 1.871, 25.105], [4.576, 7.118, 25.11], [9.823, 5.97, 25.536], [9.824, 4.531, 24.008], [4.553, 9.278, 19.712], [1.074, 7.116, 25.115], [0.287, 9.122, 15.1], [6.325, 8.413, 25.484], [2.912, 9.53, 21.833], [4.574, 8.37, 23.528], [6.32, 0.725, 25.533], [1.063, 8.068, 21.379], [9.818, 4.681, 17.698], [8.224, 0.877, 17.509], [4.554, 1.398, 19.854], [6.02, 5.124, 13.776], [10.056, 0.573, 18.176], [4.717, 0.457, 15.348], [4.478, 4.706, 17.364], [4.435, 0.971, 17.301], [8.135, 4.628, 16.694], [9.278, 2.484, 14.117], [1.103, 2.743, 17.701], [7.813, 6.858, 19.581], [6.251, 0.56, 18.08], [8.882, 7.598, 14.386], [4.407, 6.622, 12.472], [8.027, 6.645, 16.406], [4.573, 8.02, 15.355], [2.557, 10.154, 14.342], [3.33, 8.313, 17.476], [2.041, 5.855, 11.361], [5.928, 8.195, 12.223], [8.06, 9.481, 19.744], [9.851, 7.474, 18.225], [4.171, 2.817, 16.869], [7.97, 8.039, 17.785], [1.021, 9.048, 17.492], [6.511, 7.626, 14.027], [4.667, 5.615, 15.687], [1.259, 6.829, 19.753], [6.456, 4.824, 17.974]]}, "run_times": ["melt and quench of 2 cells with the learned potential PET-MAD, 64 runs (174 atoms): 2,868 to 5,263 s each on 4 vCPUs (AMD EPYC, Intel Xeon).", "r²SCAN relaxation, 127 runs (174 atoms): 126 to 1,047 s each on 16 vCPUs (AMD EPYC, Intel Xeon).", "HSE06 single point, 4 runs (174 atoms): 421 to 773 s each on 16 vCPUs (AMD EPYC)."]}